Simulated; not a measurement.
{"formula": "K2U3WO12", "space_group": "P-1", "property": "magnetic ordering temperature, exchange couplings and magnons", "method": {"name": "r²SCAN linear response, with a classical Monte Carlo", "program": "The DFT code and UppASD 6.0.2", "known_error": "Our tests had too few crystals with such spins to give its error."}, "notes": ["These values belong to the calculated collinear order, which may well not be the real one, and another order would have others.", "The spins are turned slightly, with all the electrons free to relax, and the energy is mapped on E = −Σ J e·e over pairs of unit vectors, so a positive J favours parallel spins.", "The response is on a k-mesh of 108 points, with 192 empty bands and a smearing of 0.05 eV.", "The response leaves out the U with which the crystal was relaxed.", "The Curie–Weiss temperature is much rougher than an ordering temperature, and can have the wrong sign where couplings compete.", "With the same couplings, quantum spins S would have mean-field and Curie–Weiss temperatures (S + 1)/S times as large as these classical ones.", "An element's sites are numbered as they come in the structure.", "The remaining notes are on the crystal's structure and ground state.", "The ground state's moments on uranium are the spins alone, without the orbital moments that spin–orbit coupling brings. The real moments on uranium, and their order, may be quite different, or they may vanish.", "In our tests on UO₂, CeO₂ and CeF₃, the gap in r²SCAN+U was about 1 to 3 eV too narrow (against the measured gaps in Chen and Kaltsoyannis, J. Phys. Chem. C 126, 11426, 2022; Lukens et al., Chemical Science, 2023; and Itoh et al., Journal of Luminescence, 2009).", "With spin–orbit coupling a gap in r²SCAN+U is usually too narrow, so it needn't be nearer the real one than the gap without.", "r²SCAN+U can choose the wrong magnetic order, or give one to a crystal that really has none.", "With a U, an order of the d orbitals can distort a crystal far more than it really does."], "caution": "Some of these results are doubtful; see the notes after them.", "structure": {"cell": {"a": 7.705, "b": 7.716, "c": 7.73, "alpha": 61.49, "beta": 62.03, "gamma": 61.12}, "sites": [["K", "2i", 0.1853, 0.4663, 0.6899], ["U", "1a", 0, 0, 0], ["U", "1e", 0.5, 0.5, 0], ["U", "1f", 0.5, 0, 0.5], ["W", "1d", 0.5, 0, 0], ["O", "2i", 0.176, 0.6791, 0.0636], ["O", "2i", 0.1961, 0.0765, 0.6731], ["O", "2i", 0.2111, 0.0641, 0.0499], ["O", "2i", 0.4426, 0.2907, 0.9401], ["O", "2i", 0.4453, 0.3138, 0.3263], ["O", "2i", 0.4487, 0.9411, 0.286]], "relaxed_in": "r²SCAN+U (U = 1 eV on uranium and 3 eV on W)", "starting_structure": "a calculated one from the Alexandria database"}, "values": {"curie_temperature_K": null}, "ground_state": {"method": "r²SCAN+U", "program": "dft", "energy_above_hull_meV_per_atom": 77, "magnetic_order": "ferrimagnetic"}, "notes_on_the_results": {"notes": ["Because of the f moments of U, none of the figures below is given as a value.", "In this calculation it is an insulator. Its spins are U1 1.01 and U2 1.01 μB, with what they induce around them. Spin–orbit coupling is left out, and the functional describes the f moments of U badly, so what follows may be far from the truth.", "The chief couplings in meV, each with the first atom's number of such neighbours and how their spins lie: U1–U2 −2.10 (2 at 3.92 Å, opposed); U1–U1 −0.17 (2 at 7.72 Å, parallel), 0.00 (4 at 7.72 Å, parallel); U2–U2 −0.13 (2 at 7.72 Å, parallel), 0.00 (4 at 7.72 Å, parallel).", "All of one atom's couplings add up to: U1 +3.97, U2 +4.03 meV. In such a sum each counts as positive where it favours this order. The model fades them out between 7 and 14 Å, and each sum is of the faded ones, though the chief couplings are given whole. In the model, parallel spins lie 4.2 meV per spin above this order, with the structure held.", "Cooled in UppASD, the model ends in another collinear order, 0.27 meV per spin below this order. That gain is 11.7% of the cooled state's energy. In that state the U1–U1 pairs at 7.72 Å that are parallel in this order have a mean cosine of −1.00, and the U2–U2 pairs at 7.72 Å that are parallel in this order have a mean cosine of −1.00.", "In a classical Monte Carlo (UppASD) the cooled state orders at 5.8 K, against 18 K in mean field. That state isn't the collinear order that was calculated. In one direction its order has next to no stiffness, since its layers or chains are hardly coupled or since couplings cancel, and a lone layer or chain of such spins never quite orders. So the Monte Carlo's figure is only an estimate: the temperature at which the order spreads across the finite sample that was simulated, or across one of its layers. Whether and where the real crystal orders would depend on its anisotropy and on quantum fluctuations, which are left out. The Curie–Weiss temperature is −17 K for these classical spins.", "In our tests this response put near neighbours' couplings up to about 4 meV too far in favour of the order that it started from. With couplings as weak as these, that can decide whether the order is stable, and raise its temperature and its magnons' energies and speeds.", "The remaining notes are on the crystal's structure and ground state.", "The crystal's relaxation moved far from the starting structure.", "The crystal's relaxation began in space group R-3m with 18 atoms in the primitive cell, and didn't keep that symmetry.", "Its opposed U moments are equal, as in an antiferromagnet, and it counts as ferrimagnetic only because no symmetry relates their sites."]}, "run_times": {"this_property": ["r²SCAN single point (18 atoms, 48 k-points, spin-polarised, light settings): 14 s on 16 vCPUs (AMD EPYC).", "r²SCAN single point with exchange couplings (18 atoms, 108 k-points, spin-polarised): 11 min on 32 vCPUs (Intel Xeon).", "UppASD, classical Heisenberg Monte Carlo temperature scan with the model's ground state (2 spins and 74 couplings per cell, supercells of some thousands of spins): 37 s on 16 vCPUs (AMD EPYC).", "Together these used 6.0 vCPU-hours."]}}